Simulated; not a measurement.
{"formula": "Ti3Ni4Ga2", "space_group": "P-3m1", "property": "electric field gradients and quadrupole couplings", "method": {"name": "r²SCAN", "program": "our DFT code", "known_error": "In our tests on 74 crystals, 83 quadrupole couplings of various elements lay typically 10% from the measured ones, and within 25% four times in five, though small ones can be far off."}, "notes": ["The gradients are for atoms at rest. Vzz is the tensor's principal value of largest size. A coupling is the size of eQVzz/h, for the isotope's tabulated quadrupole moment Q (Stone, IAEA, INDC(NDS)-0833, 2021). A site's number counts its element's sites in the structure's order."], "caution": "Some of these results are doubtful; see the notes after them.", "structure": {"cell": {"a": 4.129, "c": 7.825}, "sites": [["Ti", "1a", 0, 0, 0], ["Ti", "2d", "1/3", "2/3", 0.4193], ["Ni", "2c", 0, 0, 0.3377], ["Ni", "2d", "1/3", "2/3", 0.0911], ["Ga", "2d", "1/3", "2/3", 0.779]], "relaxed_in": "r²SCAN", "starting_structure": "a calculated one from the Alexandria database"}, "values": {"sites": {"Ti1": {"Vzz_1e21_V_per_m2": 2.68, "asymmetry": 0.0, "isotope": "49Ti", "quadrupole_coupling_size_MHz": 16.0, "highest_NQR_line_MHz": 3.42}, "Ti2": {"Vzz_1e21_V_per_m2": 0.05, "asymmetry": 0.0, "isotope": "49Ti", "quadrupole_coupling_size_MHz": 0.297, "highest_NQR_line_MHz": 0.064}, "Ni1": {"Vzz_1e21_V_per_m2": -3.14, "asymmetry": 0.0, "isotope": "61Ni", "quadrupole_coupling_size_MHz": 12.3, "highest_NQR_line_MHz": 6.14}, "Ni2": {"Vzz_1e21_V_per_m2": -0.81, "asymmetry": 0.0, "isotope": "61Ni", "quadrupole_coupling_size_MHz": 3.16, "highest_NQR_line_MHz": 1.58}, "Ga": {"Vzz_1e21_V_per_m2": -2.62, "asymmetry": 0.0, "Vzz_axis": "along c (towards a neighbouring Ni)", "isotope": "69Ga", "quadrupole_coupling_size_MHz": 10.8, "highest_NQR_line_MHz": 5.42}}}, "ground_state": {"method": "r²SCAN", "program": "our DFT code", "energy_above_hull_meV_per_atom": 35, "magnetic_order": "none"}, "notes_on_the_results": {"notes": ["By Löwdin's projections, Ga's p orbital along the axis of Vzz holds 1.01 electrons, and the two across it 0.99 each on average. These counts move charge from anions to cations, so they compare only between sites with like neighbours, and to about 0.03 electron. In our tests an imbalance of under 0.2 electron followed the gradient poorly.", "The gradient at Ni1 and Ni2 is less sure than the known error says. In our repeats of gradients over 0.3 × 10²¹ V/m² that passed our other checks, our DFT code's and VASP's sizes differed by over a quarter at 17 of 48 sites of Ni and 12 of 44 of Ir, against 4% of all others.", "At Ti1, Ti2, Ni1 and Ni2, a coarser mesh of k-points may change the gradient by up to a quarter, or by 0.04 × 10²¹ V/m² where it is small."]}, "run_times": {"this_property": ["Our DFT code, r²SCAN single point with electric field gradients, 2 runs (9 atoms): 16 s (1,944 k-points) and 36 s (4,400 k-points) on 16 vCPUs (AMD EPYC).", "Our DFT code, r²SCAN single point (9 atoms, 972 k-points): 45 s on 4 vCPUs (AMD EPYC).", "Together these used 17 vCPU-minutes."]}}